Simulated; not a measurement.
{"formula": "FrSb2Te4", "space_group": "P-1", "property": "relaxed structure and formation energy", "method": {"name": "r²SCAN+rVV10", "program": "dft", "known_error": "On compounds with a large volume per atom in our tests, it missed measured formation enthalpies by 0.06 eV per atom and volumes by 1.7% on average."}, "notes": ["A learned potential took the relaxation's first steps, and DFT finished it. No distortion of lower symmetry was looked for, except any that an order of spins or orbitals brings, so the crystal may be unstable against one.", "The values with spin–orbit coupling rest on a further run, with no atom moved. All the others leave it out.", "The hull is built from a list of measured and predicted phases of these elements, in the same method. Most of those were relaxed by a learned potential and then loosely by DFT, which in a few left the potential's cell as it was.", "A label such as Sb1 counts that element's sites, in the structure's order.", "Our list of phases has no other structure of this formula, so none was compared.", "Nearly all the compounds of Fr from which the hull is built are copies of like elements' compounds, so a missing competing phase is likelier than usual.", "Francium has no stable isotope, so this crystal is radioactive.", "Without spin–orbit coupling, a narrow gap in r²SCAN+rVV10 of a compound of Sb, Te, Hg or Tl can be too wide as well as too narrow."], "values": {"formation_energy_eV_per_atom": -0.409, "energy_above_hull_meV_per_atom": 0, "band_gap_eV": 0.79, "gap_is_direct": false, "least_direct_gap_eV": 1.11, "density_g_per_cm3": 6.16, "volume_Å3_per_atom": 37.61, "magnetic_order": "none", "formation_energy_with_spin_orbit_eV_per_atom": -0.405, "band_gap_with_spin_orbit_eV": 0.74, "least_direct_gap_with_spin_orbit_eV": 1.05, "dimensions_of_bonding": 3, "is_polar": false, "nearest_neighbours_Å": {"Sb–Te": 2.8, "Te–Te": 2.81, "Fr–Te": 3.85}, "neighbours": {"Fr": "10 Te at 3.85 to 4.21 Å", "Sb1": "5 Te at 2.81 to 3.31 Å", "Sb2": "4 Te (3 at 2.80 to 2.97 and 1 at 3.35 Å) [SbTe₄, with angles of 83 to 175°; 1 more Te at 3.71 Å]", "Te1": "3 Sb (1 at 2.82, 1 at 3.05 and 1 at 3.31 Å) and 2 Fr at 3.85 and 4.02 Å", "Te2": "4 Sb at 2.81 to 3.71 Å and 1 Fr at 3.90 Å", "Te3": "2 Sb at 2.80 and 2.95 Å (99° apart) and 3 Fr (1 at 3.88, 1 at 3.97 and 1 at 4.14 Å)", "Te4": "1 Te at 2.81 Å, 1 Sb at 2.97 Å (Te–Te–Sb 105°) and 4 Fr at 3.99 to 4.21 Å"}, "shortest_distances_of_other_pairs_Å": {"Sb–Sb": 3.74}, "lowest_mixture_of_other_formulas": [{"formula": "Sb2Te3", "space_group": "R-3m", "share_of_atoms": 0.446, "formation_energy_eV_per_atom": -0.128, "structure_is_from": "the Materials Project"}, {"formula": "FrSbTe2", "space_group": "P2_1/c", "share_of_atoms": 0.429, "formation_energy_eV_per_atom": -0.616, "structure_is_by_analogy": true}, {"formula": "Fr2Te5", "space_group": "Cmcm", "share_of_atoms": 0.125, "formation_energy_eV_per_atom": -0.648, "structure_is_by_analogy": true}], "energy_above_that_mixture_meV_per_atom": -7}, "structure": {"cell": {"a": 6.989, "b": 7.556, "c": 10.511, "alpha": 80.08, "beta": 85.25, "gamma": 74.51}, "sites": [["Fr", "2i", 0.1603, 0.1828, 0.0557], ["Sb", "2i", 0.1578, 0.1948, 0.5258], ["Sb", "2i", 0.4436, 0.6065, 0.6549], ["Te", "2i", 0.0895, 0.4895, 0.7021], ["Te", "2i", 0.219, 0.8522, 0.3865], ["Te", "2i", 0.342, 0.942, 0.754], ["Te", "2i", 0.3927, 0.6017, 0.0944]], "relaxed_in": "r²SCAN+rVV10", "before_relaxation": {"source": "a guess, made by putting other elements into another crystal's structure, with its cell estimated from like compounds, by learned potentials and a fit to DFT's volumes", "space_group": "P-1", "cell": {"a": 7.265, "b": 7.567, "c": 10.752, "alpha": 80.25, "beta": 87.07, "gamma": 75.63}, "sites": [["Fr", "2i", 0.1701, 0.1788, 0.0603], ["Sb", "2i", 0.1479, 0.1942, 0.5371], ["Sb", "2i", 0.4294, 0.6028, 0.6659], ["Te", "2i", 0.0828, 0.4905, 0.7097], ["Te", "2i", 0.2187, 0.8513, 0.3892], ["Te", "2i", 0.3313, 0.9422, 0.7605], ["Te", "2i", 0.3965, 0.6019, 0.0909]]}}, "notes_on_the_results": {"notes": ["Through its 5 Te, Sb1 shares edges with 4 Sb, and a corner with 1 Sb (Sb–Te–Sb 101°). Through its 4 Te, Sb2 shares edges with 2 Sb, and a corner with 1 Sb (Sb–Te–Sb 101°). That count leaves out Fr.", "The formation energy is relative to bcc Fr (a calculated form, as the solid has never been made), rhombohedral Sb and trigonal Te.", "The relaxed crystal is itself among the listed phases, one built by analogy with a form of CsSb₂Se₄.", "No moments survive from a start with parallel spins.", "The band gap is indirect, from a point near k = (0, 0, 0.25) to a point near k = (0.5, 0.43, 0.6). The least direct gap lies at a point near k = (−0.45, 0.18, 0.22). Here k is in the reciprocal axes of the conventional cell."]}, "run_times": {"relaxation_and_ground_state": ["The learned potential PET-MAD, first guess at the structure, which DFT may not use (14 atoms): 18 s on 4 vCPUs (AMD EPYC).", "r²SCAN+rVV10 single point (14 atoms, 18 k-points, spin-polarised): 39 s on 16 vCPUs (Intel Xeon).", "r²SCAN+rVV10 single point (14 atoms, 24 k-points): 4.7 min on 4 vCPUs (Intel Xeon).", "r²SCAN+rVV10 relaxation, 3 runs (14 atoms): from 32 s (90 k-points, 2 steps) to 4.4 min (18 k-points, 14 steps) on 16 vCPUs, summing to 7.4 min.", "r²SCAN+rVV10 single point with band energies, 4 runs (14 atoms, 48 k-points): from 34 s (bands at 146 k-points) to 54 s (bands at 98 k-points) on 16 vCPUs, summing to 2.9 min.", "r²SCAN+rVV10+SOC single point with band energies (14 atoms, 24 k-points, bands at 16 k-points): 1.8 min on 16 vCPUs (AMD EPYC).", "Together these used 3.7 vCPU-hours."]}}